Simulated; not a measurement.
{"property": "adsorption energy", "adsorbate": "Si(nPr)Cl3", "adsorbate_name": "trichloro(propyl)silane", "adsorbate_formula": "C3H7Cl3Si", "surface": "bare θ-TaN(0001), ending in Ta", "definition": "The energy of the slab with one adsorbate, less those of the relaxed clean slab and the free adsorbate, so that a negative one means binding. It has no zero-point, thermal or spin–orbit term.", "method": "Plane-wave PAW DFT, with a dipole correction and Gaussian smearing of 0.2 eV, extrapolated to none. r²SCAN+rVV10 relaxed the slabs at a cutoff of 570 eV with a shifted 2×2 mesh, and their energies are single points with a shifted 3×3 mesh. rev-vdW-DF2 and vdW-DF2 each relaxed the lowest structure and its references again, with no search of its own (so a looser form may be lower in it) and with the slab scaled to its own lattice, at 510 eV (570 for vdW-DF2). The free adsorbate is in a box, at Γ with 0.01 eV of smearing, relaxed from a conformer that the learned potential OrbMol chose. The DFT code's cutoffs are the middle of a smooth edge, and its single points have its search for lower electronic states. The slab's runs have no spin.", "slab": "The slab was cut from the bulk crystal, with 7 atomic layers, and Ta outermost on both sides. The lowest 3 are held at the bulk's places. Its cell has 48 Ta and 36 N, and one adsorbate on one side, which is 1.12 per nm².", "search": "The learned potential PET-MAD with D3 and another learned potential proposed poses from 240 starts and 48 further moves. DFT took a few steps in 13 trials, and went on to relax 7. The search was for the whole molecule, and didn't look for its reactions, whose products may lie much lower. Starts were put in contact, so a barrier may lie between the gas and a structure here.", "known_errors": "Against 5 measured energies of small molecules on RuO₂, IrO₂ and TiN, r²SCAN+rVV10 failed our check. It missed them by 0.47 eV on average (41% of their mean), mostly binding too strongly. The other methods' errors in the energies were 31% in rev-vdW-DF2, 17% in vdW-DF2 and 36% in RPBE. None of those adsorbates had Cl or Si. Against the RPA on its own structures, on Cu, Ru, Mo and TiN, r²SCAN+rVV10 bound molecules more strongly by 0.42 eV on average (44%, in 38 cases), and atoms and radicals by 0.45 eV (12%, in 17). rev-vdW-DF2 did so by 21% and 13%. In 70 random cases, two searches that were at least as thorough as this one differed by over 0.05 eV in five (by up to 1.2 eV, or about 50%), and in a sixth only one of them found a minimum with the molecule whole. So a lower structure is missed in a few per cent or more. In 25 cases, 1.3 to 2 times the area moved the energy by 0.02 eV on average (1%), and 0.19 at most. On ten metallic faces two more held layers moved CO's and O's energies by 0.06 eV on average (2%), and by 0.13 at most.", "notes": ["θ-TaN has the structure of WC, and isn't the usual hexagonal phase, ε. Barrier films are mostly cubic or amorphous.", "The energies here count from a higher, metastable form."], "adsorption_energy_eV": {"r²SCAN+rVV10": -0.99, "rev-vdW-DF2": -0.81, "vdW-DF2": -0.5}, "agreement": "The 3 functionals agree on the sign. They span 0.49 eV, or 49% of r²SCAN+rVV10's value.", "lower_product_from_another_start": {"about": "So in r²SCAN+rVV10 the whole adsorbate is at best metastable. The barrier to this wasn't calculated and may be high, and other products may lie lower.", "binding": "It is split into C3H7Si (bonded to the surface's Ta) and 3 × Cl (bonded to the surface's Ta). Within the adsorbate 3 Si–Cl bonds opened.", "energy_from_the_same_zero_eV": {"r²SCAN+rVV10": -7.58, "rev-vdW-DF2": -6.87, "vdW-DF2": -5.64}}, "log10_of_the_desorption_rate_per_s": {"about": "Only an estimate, which takes the binding energy for the barrier. Its prefactor of 1e16 per second is assumed, and could be off by two or three powers of ten. Each 0.1 eV of error in the energy is about another, and r²SCAN+rVV10 mostly binds too strongly, so the true rate is probably higher, and may lie outside the range. A reaction may come first.", "150 °C": {"r²SCAN+rVV10": 4, "range_over_the_functionals": [4, 10]}, "300 °C": {"r²SCAN+rVV10": 7, "range_over_the_functionals": [7, 12]}}, "in_r²SCAN+rVV10": {"geometry": {"about": "A bond here is a distance within 0.4 Å of the sum of two covalent radii, or 0.3 Å with H.", "binding": "2 of its Cl are each bonded to 1 Ta of the surface.", "bonds_to_the_surface": {"adsorbate Cl (which had bonds to 1 Si) to surface Ta (which had 3 N among its neighbours)": {"ang": [2.67, 2.71], "bond_index_ICOBI": [0.31, 0.3]}}, "height_of_its_lowest_Cl_over_the_outermost_Ta_ang": 2.71, "its_most_changed_bonds_free_and_adsorbed_ang": {"Si–Cl": [[2.042, 2.087], [2.04, 2.083], [2.041, 2.042]]}, "largest_move_in_the_slab_but_for_H_ang": {"Ta": 0.07}, "shortest_distance_to_its_periodic_images_ang": 4.72}, "parts_of_the_energy_eV": {"straining_the_slab": 0.09, "straining_the_adsorbate": 0.08, "between_its_periodic_images_without_the_slab": -0.03, "joining_the_two_in_those_shapes": -1.13}, "rVV10's_term_within_the_whole_eV": -0.65, "bader_charges_e": {"net_on_the_adsorbate's_atoms": -0.2, "at_its_closest_bonds_before_and_after": {"adsorbate Cl (which had bonds to 1 Si)": [-0.78, -0.81], "surface Ta (which had 3 N among its neighbours)": [0.79, 0.86]}}, "dipole_of_the_free_adsorbate_debye": 2.16, "work_function_clean_and_covered_eV": [5.23, 4.04], "d_band_centre_of_the_clean_site_from_the_fermi_level_eV": {"Ta": 1.42}, "other_relaxed_structures": [{"binding": "2 of its Cl are each bonded to 1 Ta of the surface; 1 of its H is bonded to 1 Ta of the surface; 1 of its C is bonded to 1 Ta of the surface.", "closest_bonds": ["adsorbate Cl (which had bonds to 1 Si) to surface Ta (which had 3 N among its neighbours), 2.68 Å", "adsorbate Cl (which had bonds to 1 Si) to surface Ta (which had 3 N among its neighbours), 2.70 Å"], "energy_from_the_same_zero_eV": -0.94}], "structure": {"about": "In Å, from the slab's nearest atom, with z along the outward normal.", "cell_ang": [[10.15, 0.0, 0.0], [-5.075, 8.79, 0.0], [0.0, 0.0, 30.0]], "adsorbate": ["Si 1.90 0.04 3.64", "C -1.99 1.57 3.99", "C -0.47 1.57 3.89", "C 0.07 0.16 3.59", "H -2.33 0.95 4.83", "H -2.44 1.17 3.08", "H -2.37 2.59 4.13", "H -0.16 2.24 3.08", "H -0.03 1.96 4.81", "H -0.33 -0.20 2.63", "H -0.29 -0.56 4.34", "Cl 2.68 -1.68 2.77", "Cl 2.87 1.65 2.72", "Cl 2.57 0.05 5.57"], "nearest_atoms_of_the_slab": ["Ta 0.00 0.00 0.00", "Ta 2.56 1.48 0.07", "Ta 2.56 -1.49 0.07", "Ta -2.52 1.46 0.00", "Ta 0.01 2.93 0.00", "Ta -2.52 -1.47 0.00", "Ta 5.11 2.95 0.00", "Ta 0.00 -2.93 0.00", "Ta 5.11 -2.95 0.01", "Ta 2.57 4.42 0.00", "Ta 5.12 -0.01 0.00"]}}, "as_the_other_functionals_relaxed_it": {"rev-vdW-DF2": {"lattice_longer_by_percent": 0.3, "bond_from_its_Cl_to_Ta_ang": 2.68}, "vdW-DF2": {"lattice_longer_by_percent": 2.7, "binding": "Its Cl is near enough to the surface's Ta for a long or partial bond.", "distance_from_its_Cl_to_Ta_ang": 3.37}}, "orbital_levels_from_the_vacuum_eV": {"about": "An empty level within 1.2 eV of the vacuum is left out.", "r²SCAN+rVV10": {"free_adsorbate": {"highest_filled": -7.87}}}, "runs_below": "They are those on the slab with its adsorbate, and any that ran out of memory. The references' had like inputs, and are left out with their warnings. The first steps were stopped after six on purpose, which the DFT code can call a failure.", "run_times": ["relaxations with a learned potential, and not DFT (98 atoms): 30 s on one shared H100.", "search for poses with the learned potential PET-MAD-S 1.6.0 and D3 (98 atoms): 973 s on 16 vCPUs (AMD EPYC).", "r²SCAN+rVV10 first steps from several poses in the DFT code, 4 runs (98 atoms): 575 to 2,784 s each on 8 vCPUs (AMD EPYC, Intel Xeon).", "r²SCAN+rVV10 relaxation, 7 runs (98 atoms): 255 to 1,513 s each on 8 vCPUs (AMD EPYC, Intel Xeon).", "run in the DFT code that needed more memory, 2 runs: 762 to 967 s each on 8 vCPUs (AMD EPYC).", "r²SCAN+rVV10 single point (98 atoms): 846 s on 16 vCPUs (Intel Xeon).", "r²SCAN+rVV10 single point, 3 runs (98 atoms): 1,492 to 3,688 s each on 8 vCPUs (Intel Xeon).", "rev-vdW-DF2 relaxation, 2 runs (98 atoms): 550 to 2,338 s each on 8 vCPUs (AMD EPYC, Intel Xeon).", "rev-vdW-DF2 single point, 2 runs (98 atoms): 179 to 193 s each on 8 vCPUs (AMD EPYC).", "vdW-DF2 relaxation, 2 runs (98 atoms): 730 to 1,790 s each on 8 vCPUs (AMD EPYC, Intel Xeon).", "vdW-DF2 single point, 2 runs (98 atoms): 230 to 653 s each on 8 vCPUs (AMD EPYC, Intel Xeon)."]}